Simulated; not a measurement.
{"formula": "Ba4UPu3O12", "space_group": "P-1", "property": "relaxed structure and formation energy", "method": {"name": "r²SCAN+U (U = 1 eV on uranium and 1 eV on Pu)", "program": "dft", "known_error": "On 18 oxides and halides of Np and Pu in our tests, each left out of the fit of its elements' energies, it missed measured formation enthalpies by 0.04 eV per atom on average, but, partly against estimated enthalpies, it put some halides 0.05 to 0.27 too low."}, "notes": ["A learned potential took the relaxation's first steps, and DFT finished it. No distortion of lower symmetry was looked for, except any that an order of spins or orbitals brings, so the crystal may be unstable against one.", "The values with spin–orbit coupling rest on a further run, with no atom moved and the spins started along c. All the others leave it out.", "The hull is built from a list of measured and predicted phases of these elements, in the same method. Most of those were relaxed by a learned potential and then loosely by DFT, which in a few left the potential's cell as it was.", "The energies of the metals with a U, and of O₂, F₂ and Cl₂, each have a shift that is fitted to measured formation enthalpies.", "The density takes Pu's mass number as 244.", "A label such as Ba1 counts that element's sites, in the structure's order.", "The formation energy is relative to bcc Ba, uranium's fitted energy, Pu's fitted energy and O₂'s fitted energy.", "Our list of phases has no other structure of this formula, so none was compared.", "The moments on uranium and plutonium are the spins alone, without the orbital moment, which opposes the spin and is usually as large or larger. The real moments on uranium and plutonium, and their order, may be quite different, or they may vanish.", "Uranium and plutonium have no stable isotopes, so this crystal is radioactive.", "The formation energy isn't corrected for spin–orbit coupling.", "In our tests on UO₂, CeO₂ and CeF₃, the gap in r²SCAN+U was about 1 to 3 eV too narrow (against the measured gaps in Chen and Kaltsoyannis, J. Phys. Chem. C 126, 11426, 2022; Lukens et al., Chemical Science, 2023; and Itoh et al., Journal of Luminescence, 2009).", "With spin–orbit coupling a gap in r²SCAN+U is usually too narrow, so it needn't be nearer the real one than the gap without.", "r²SCAN+U can choose the wrong magnetic order, or give one to a crystal that really has none.", "With a U, an order of the f orbitals can distort a crystal far more than it really does."], "caution": "Some of these results are doubtful; see the notes after them.", "values": {"formation_energy_eV_per_atom": -3.406, "energy_above_hull_meV_per_atom": 17, "band_gap_eV": 0.59, "density_g_per_cm3": 8.32, "volume_Å3_per_atom": 17.09, "magnetic_order": "ferromagnetic", "kind_of_order_is_decided_in_this_method": false, "net_moment_μB_per_formula_unit": 14.0, "band_gap_with_spin_orbit_eV": 0.44, "dimensions_of_bonding": 3, "is_polar": false, "nearest_neighbours_Å": {"U–O": 2.13, "Pu–O": 2.17, "Ba–O": 2.77}, "neighbours": {"Ba1 and Ba3": "12 O (8 at 2.77 to 3.11 and 4 at 3.48 to 3.52 Å)", "Ba2": "12 O (4 at 2.78 and 8 at 3.15 to 3.46 Å)", "Ba4": "12 O at 2.83 to 3.49 Å", "U": "6 O (2 at 2.13, 2 at 2.17 and 2 at 2.18 Å) [UO₆ octahedron]", "Pu1 and Pu2": "6 O at 2.17 to 2.30 Å [PuO₆ octahedron]", "Pu3": "6 O (2 at 2.29, 2 at 2.31 and 2 at 2.34 Å) [PuO₆ octahedron]", "O1": "1 U at 2.18 Å, 1 Pu at 2.30 Å and 4 Ba at 3.01 to 3.16 Å", "O2 and O5": "2 Pu at 2.17 to 2.31 Å (154° apart) and 4 Ba (2 at 2.77 to 2.83 and 2 at 3.46 to 3.52 Å)", "O3 and O4": "1 U at 2.13 to 2.17 Å, 1 Pu at 2.30 to 2.34 Å and 4 Ba (2 at 2.78 to 2.86 and 2 at 3.44 to 3.52 Å)", "O6": "2 Pu at 2.19 and 2.29 Å (177° apart) and 4 Ba at 3.03 to 3.15 Å"}, "shortest_distances_of_other_pairs_Å": {"Ba–U": 3.81, "Ba–Pu": 3.81}, "lowest_mixture_of_other_formulas": [{"formula": "BaPuO3", "space_group": "Pnma", "share_of_atoms": 0.5, "formation_energy_eV_per_atom": -3.381, "structure_is_from": "the Materials Project"}, {"formula": "Ba2UPuO6", "space_group": "I4/m", "share_of_atoms": 0.5, "formation_energy_eV_per_atom": -3.464, "structure_is_from": "Alexandria"}], "energy_above_that_mixture_meV_per_atom": 17}, "structure": {"cell": {"a": 7.616, "b": 7.632, "c": 7.633, "alpha": 108.17, "beta": 110.02, "gamma": 110.16}, "sites": [["Ba", "1a", 0, 0, 0], ["Ba", "1e", 0.5, 0.5, 0], ["Ba", "1f", 0.5, 0, 0.5], ["Ba", "1g", 0, 0.5, 0.5], ["U", "1b", 0, 0, 0.5], ["Pu", "1c", 0, 0.5, 0], ["Pu", "1d", 0.5, 0, 0], ["Pu", "1h", 0.5, 0.5, 0.5], ["O", "2i", 0.0121, 0.7646, 0.2616], ["O", "2i", 0.1849, 0.4385, 0.2373], ["O", "2i", 0.1889, 0.9484, 0.7443], ["O", "2i", 0.2916, 0.2441, 0.5605], ["O", "2i", 0.3092, 0.7494, 0.0555], ["O", "2i", 0.4967, 0.7589, 0.7494]], "relaxed_in": "r²SCAN+U (U = 1 eV on uranium and 1 eV on Pu)", "before_relaxation": {"source": "a calculated one from the Alexandria database", "space_group": "Im-3m", "cell": {"a": 8.859}, "sites": [["Ba", "8c", 0.25, 0.25, 0.25], ["U", "2a", 0, 0, 0], ["Pu", "6b", 0, 0.5, 0.5], ["O", "12d", 0.25, 0, 0.5], ["O", "12e", 0.2439, 0, 0]]}}, "notes_on_the_results": {"notes": ["The crystal's relaxation moved far from the starting structure.", "The crystal's relaxation began in space group Im-3m with 20 atoms in the primitive cell, and didn't keep that symmetry.", "Through its 12 O, each Ba shares faces with 6 Ba, 2 U and 6 Pu, and corners with 12 Ba. Through its 6 O, U shares faces with 8 Ba, and corners with 6 Pu. Through its 6 O, each Pu shares faces with 8 Ba, and corners with 2 U and 4 Pu (Pu–O–Pu 154 to 177°).", "The magnetic order is undecided, since the lowest states are too close to rank with confidence.", "Occupations of the f shells' natural orbitals, out of 1 for each spin, with U = 1 eV on Pu and 1 eV on uranium: U, majority 1.00, 0.25, 0.23, 0.21, 0.09 × 2, 0.08 and minority 0.19, 0.17, 0.16, 0.08 × 2, 0.07, 0.00; Pu1, majority 0.99 × 3, 0.98, 0.30, 0.15, 0.13 and minority 0.12, 0.10, 0.09, 0.04 × 2, 0.03, 0.00; Pu2, majority 0.99 × 4, 0.19, 0.17, 0.14 and minority 0.13, 0.12, 0.09, 0.05, 0.04 × 2, 0.00; Pu3, majority 0.99 × 2, 0.98, 0.97, 0.91, 0.10, 0.08 and minority 0.07, 0.06 × 2, 0.03, 0.02 × 2, 0.00. These 5f orbitals are found without spin–orbit coupling, which would mix them, so the real states are combinations of them.", "The electrons with a U may settle in several states, and this is the lowest that a search found in this cell. The orbitals with a U have less symmetry than the starting structure, and the atoms were free to follow.", "Whether the band gap is direct is left open, since the calculated cell is nearly 2 copies of a smaller one, whose bands it folds together.", "Spin–orbit coupling changes the gap by at most a third, and on average narrows the direct gaps by under a third of the least one, so the bands are taken not to be inverted by it."]}, "run_times": {"relaxation_and_ground_state": ["The learned potential PET-OMat, first guess at the structure, which DFT may not use (20 atoms): 8 s on 4 vCPUs (Intel Xeon).", "r²SCAN+U single point, 4 runs (20 atoms, 3×3×3 k-mesh, spin-polarised): 24 s to 3.6 min each on 4 vCPUs (Intel Xeon), summing to 7.4 min.", "r²SCAN+U single point, 43 runs (spin-polarised): from 22 s (20 atoms, 3×3×3 k-mesh, light settings) to 4.1 min (20 atoms, 6×6×6 k-mesh) on 16 vCPUs, summing to 84 min.", "r²SCAN+U search for the lowest filling of the orbitals, 3 runs (20 atoms, spin-polarised, light settings): from 75 s (8 k-points) to 15 min (2×2×2 k-mesh) on 4 vCPUs (Intel Xeon), summing to 22 min.", "r²SCAN+U relaxation, 9 runs (spin-polarised): from 2.4 min (20 atoms, 5×5×5 k-mesh, 3 steps) to 23 min (40 atoms, 36 k-points, 19 steps) on 16 vCPUs (Intel Xeon), summing to 84 min.", "r²SCAN+U relaxation, with its SCF unconverged (20 atoms, 4×4×4 k-mesh, spin-polarised, 15 steps): 45 min on 16 vCPUs (Intel Xeon).", "r²SCAN+U relaxation, unconverged (20 atoms, 4×4×4 k-mesh, spin-polarised, 30 steps): 2.5 h on 16 vCPUs (Intel Xeon).", "r²SCAN+U single point with band energies, 4 runs (20 atoms, spin-polarised): from 2.4 min (48 k-points, bands at 17 k-points) to 4.0 min (150 k-points, bands at 229 k-points) on 16 vCPUs (Intel Xeon), summing to 12 min.", "r²SCAN+U+SOC single point with band energies, 2 runs (20 atoms, 48 k-points): 16 min (bands at 17 k-points) and 68 min (with a search for the band edges over many further k-points) on 16 vCPUs (Intel Xeon).", "Together these used 124 vCPU-hours."]}}